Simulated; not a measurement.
{"formula": "CdClF", "space_group": "R-3m", "property": "spin–orbit splittings at the band edges", "method": {"name": "r²SCAN with spin–orbit coupling", "program": "dft", "known_error": "In our tests on 11 semiconductors with no atom heavier than tellurium, r²SCAN's split-off energies were typically 5% under the measured ones (in Carrier and Wei, arXiv:cond-mat/0403409), while its gaps are usually too narrow, and its spin splittings have had only one test against measurement (Sakano et al., arXiv:1205.3005)."}, "notes": ["The bands, and so the gap, were made self-consistent with spin–orbit coupling, with no atom moved.", "The crystal has an inversion, which with time reversal keeps every level twofold, so no band's spins are split.", "Coordinates of k are in the reciprocal axes of the conventional cell.", "The remaining notes are on the crystal's structure and ground state.", "The gap of a halide in r²SCAN+rVV10 is typically 25 to 35% too narrow, by our tests."], "values": {"r²SCAN_gap_without_the_coupling_eV": 3.69, "r²SCAN_gap_with_the_coupling_eV": 3.66, "valence_top_at": "zone-boundary point k = (0, 0, 1.5)", "conduction_bottom_at": "Γ", "valence_spin_splitting_meV": 0, "valence_spin_splitting_coefficient_α_eV_Å": 0, "conduction_spin_splitting_meV": 0, "conduction_spin_splitting_coefficient_α_eV_Å": 0}, "structure": {"cell": {"a": 3.829, "c": 26.552}, "sites": [["Cd", "6c", 0, 0, 0.1078], ["Cl", "6c", 0, 0, 0.3886], ["F", "6c", 0, 0, 0.1943]], "relaxed_in": "r²SCAN+rVV10", "starting_structure": "a calculated one from the Alexandria database"}, "ground_state": {"method": "r²SCAN+rVV10", "program": "dft", "energy_above_hull_meV_per_atom": 4, "magnetic_order": "none"}, "notes_on_the_results": {"notes": ["Without the coupling, neither edge is a threefold level that lies clear of the other bands, so no split-off energy is given."]}, "run_times": {"this_property": ["r²SCAN single point, 2 runs (6 atoms): 3 s (100 k-points) and 4 s (432 k-points) on 4 vCPUs (AMD EPYC).", "r²SCAN single point with band energies, 2 runs (6 atoms, 100 k-points): 4 s (bands at 81 k-points) and 5 s (bands at 7 k-points) on 4 vCPUs (AMD EPYC).", "r²SCAN+SOC single point with band energies (6 atoms, 100 k-points, with a search for the band edges over many further k-points): 5 s on 16 vCPUs (AMD EPYC).", "Together these used 2.4 vCPU-minutes."]}}